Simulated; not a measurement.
{"molecule": "Ti(NMe2)2(OH)2", "what": "The cross section and rate for the ionisation of bis(dimethylamido)dihydroxotitanium by electrons, with its polarisability, in the gas", "formula": "C4H14N2O2Ti", "ligands": {"NMe2": "dimethylamido", "OH": "hydroxo"}, "about": "Each species is calculated as one molecule in vacuum, in its lowest form found. Molecules are chosen to fill series, and some have never been made.", "series": ["The ions of M(NMe2)2(OH)2, in the gas", "The ions of Ti(OH)2X2, in the gas", "The ions of Ti(NMe2)2X2, in the gas", "The ions of Ti(NMe2)ₙ(OH)2, in the gas", "The ions of Ti(NMe2)₄₋ₙ(OH)ₙ, in the gas", "The ions of Ti(NMe2)2(OH)ₙ, in the gas"], "method": {"structure": "The lowest form found of the neutral, a singlet, from starts that the learned potential OrbMol-v2 proposed. It was relaxed in ωB97X-D3(BJ), in PySCF.", "cross_section": "The binary-encounter-Bethe (BEB) model of Kim and Rudd (Phys. Rev. A 50, 3954), a formula with no fitted constant, on the binding and kinetic energies of Hartree–Fock orbitals from PySCF 2.15.1. Those are in def2-TZVP. The level with the largest share (80%) of the orbital that ωB97X-D3(BJ)'s ion lacks is moved to ωB97M-V's vertical ionisation energy, as is any that lies above that, and the others keep Hartree–Fock's energies, which are often too deep. The rates depend strongly on those levels, so they're rougher than the peak. It's the total over all the ions that a collision gives, but leaves out excitation followed by autoionisation. Orbitals of like energies are listed together. Atoms beyond Ne have that basis uncontracted, and SBKJC core potentials, after Huo and Kim (Chem. Phys. Lett. 319, 576). Ionisation from those cores is left out.", "on_G₀W₀'s_levels": "The same sum, on ωB97X-D3(BJ)'s orbitals in that basis, with their binding energies from PySCF's G₀W₀ (density-fitted, by analytic continuation), and with no level moved. Each estimates a band of the photoelectron spectrum, without spin–orbit coupling, though beyond about 20 eV a real band often breaks up into satellites. Levels that DFT puts deeper than 40 eV only keep DFT's energies, and are marked so. A level's make-up is Löwdin's, in the free atoms' orbitals.", "dipole_and_polarisability": "ωB97M-V without its VV10 term, in PySCF, with all electrons in x2c-TZVPPall and diffuse functions. The polarisability is the electronic part alone, from the dipole in small static fields."}, "checks_against_measurements": ["On 1 measured peak cross section of a transition metal's compound, BEB on Hartree–Fock's levels is off by 0.30 Å² (2.0%), but that is too few to judge. BEB on G₀W₀'s levels is off by 9.7%.", "The rates, and the cross sections away from the peak, aren't checked.", "On 23 measured first photoelectron bands of transition metals' compounds (mostly closed shells), G₀W₀ is off by a mean of 0.25 eV (2.6%) and at most 0.7 eV, which passes the limit of 5% that was set beforehand. Their deeper levels aren't checked.", "On 16 measured polarisabilities (of hydrides, halides, three metallocenes and OsO4), ωB97M-V is off by a mean of 0.31 Å³ (3.6%), which passes the limit of 6% that was set beforehand, as do its trends. It had no case like this one, so this counts as unchecked."], "vertical_ionisation_energy_eV": {"ωB97M-V": 7.96, "PBE0-D3(BJ)": 7.72, "r²SCAN-D4": 7.5, "B2GP-PLYP-D3(BJ)": 7.92}, "Hartree–Fock_orbitals_[binding_eV,kinetic_eV,electrons]": [[9.3, 42.7, 2, "moved to the ionisation energy"], [9.6, 42.7, 2], [12.5, 43.6, 2], [12.5, 49.5, 2], [13.1, 56.9, 2], [13.6, 53.8, 4], [13.9, 36.8, 2], [13.9, 52.4, 2], [14.0, 45.2, 2], [14.6, 27.5, 4], [16.2, 34.2, 4], [16.7, 27.8, 4], [17.0, 31.2, 4], [17.9, 53.1, 4], [22.4, 40.5, 4], [25.8, 36.9, 4], [31.9, 47.8, 4], [34.8, 74.7, 4], [52.1, 66.0, 6], [82.5, 37.7, 2], [306.0, 436.0, 8], [422.5, 601.9, 4], [558.7, 794.4, 4]], "BEB_cross_section_Å²": {"8 eV": 0.00653, "10 eV": 0.442, "12 eV": 1.06, "15 eV": 2.58, "20 eV": 6.95, "30 eV": 14.0, "50 eV": 20.2, "70 eV": 21.9, "100 eV": 21.8, "200 eV": 17.9, "500 eV": 10.8, "1000 eV": 6.58}, "its_peak": {"eV": 82, "Å²": 22.1}, "BEB_rate_coefficient_for_Maxwellian_electrons_m³_per_s": {"kT = 2 eV": {"value": 6.2e-16, "with_the_methods'_highest_and_lowest_ionisation_energies": [6.2e-16, 7.6e-16]}, "kT = 3 eV": {"value": 4.3e-15, "with_the_methods'_highest_and_lowest_ionisation_energies": [4.3e-15, 4.8e-15]}, "kT = 5 eV": {"value": 2.6e-14, "with_the_methods'_highest_and_lowest_ionisation_energies": [2.6e-14, 2.8e-14]}, "kT = 10 eV": {"value": 1.4e-13, "with_the_methods'_highest_and_lowest_ionisation_energies": [1.4e-13, 1.4e-13]}}, "on_G₀W₀'s_levels": {"G₀W₀_levels_[binding_eV,kinetic_eV,electrons,make-up]": [[8.3, 46.0, 2, "65% N 2p"], [8.5, 46.3, 2, "61% N 2p"], [10.9, 55.7, 2, "58% O 2p"], [11.1, 48.5, 2, "36% N 2p"], [11.2, 59.1, 2, "67% O 2p"], [11.7, 59.0, 4, "68% O 2p"], [11.9, 57.6, 2, "65% O 2p"], [13.0, 34.5, 4, "52% C 2p, 32% H 1s"], [13.8, 28.0, 4, "59% C 2p, 38% H 1s"], [15.0, 35.2, 4, "48% C 2p, 27% N 2p"], [15.3, 29.4, 4, "49% C 2p, 24% H 1s"], [15.6, 36.3, 4, "38% C 2p, 21% H 1s"], [16.0, 49.7, 4, "54% O 2p"], [19.8, 41.7, 4, "32% H 1s, 22% C 2s"], [22.8, 38.2, 4, "48% C 2s, 31% H 1s"], [27.0, 48.5, 4, "42% N 2s, 26% C 2s"], [29.5, 75.3, 4, "74% O 2s"], [44.3, 64.8, 6, "97% Ti 3p", "DFT's"], [69.5, 37.0, 2, "96% Ti 3s", "DFT's"], [280.0, 435.5, 8, "99% C 1s", "DFT's"], [391.5, 601.4, 4, "100% N 1s", "DFT's"], [522.2, 793.8, 4, "100% O 1s", "DFT's"]], "BEB_cross_section_Å²": {"10 eV": 0.514, "12 eV": 1.39, "15 eV": 3.86, "20 eV": 9.37, "30 eV": 17.3, "50 eV": 24.0, "70 eV": 25.6, "100 eV": 25.3, "200 eV": 20.4, "500 eV": 12.2, "1000 eV": 7.44}, "its_peak": {"eV": 78, "Å²": 25.7}, "BEB_rate_coefficient_for_Maxwellian_electrons_m³_per_s": {"kT = 2 eV": 8.2e-16, "kT = 3 eV": 5.8e-15, "kT = 5 eV": 3.5e-14, "kT = 10 eV": 1.8e-13}, "agreement": "Its first level, at 8.27 eV, is 4% above ωB97M-V's vertical ionisation energy. Its peak is 17% above that on Hartree–Fock's levels, and its rate at kT = 3 eV is 36% above theirs."}, "in_ωB97M-V": {"dipole_moment_D": 1.06, "mean_polarisability_Å³": 17.8}, "atoms_in_ωB97X-D3(BJ)_Å": "Ti 0.000 0.000 0.000; C -2.410 -0.193 1.571; N -1.789 0.380 0.392; C -2.663 1.240 -0.380; H -2.734 0.595 2.278; H -3.300 -0.796 1.307; H -1.702 -0.851 2.097; H -2.142 1.607 -1.276; H -2.992 2.115 0.213; H -3.571 0.700 -0.709; C 0.593 2.261 1.918; N 1.008 1.156 1.084; C 2.432 0.883 1.143; H 0.844 2.081 2.982; H 1.089 3.205 1.618; H -0.494 2.407 1.842; H 2.757 0.636 2.172; H 3.029 1.749 0.796; H 2.690 0.021 0.504; O 0.427 -1.721 0.470; H 0.498 -2.495 -0.096; O 0.304 0.342 -1.763; H 0.905 0.947 -2.204", "run_times": ["ωB97X-D3(BJ) relaxations of a neutral species, with its vibrations, and its single points in four functionals and with spin–orbit coupling, and its ions at that structure, its Hartree–Fock orbitals and its dipole in small fields, in PySCF (23 atoms): 1,836 s on 8 vCPUs (AMD EPYC).", "ωB97X-D3(BJ) single points of a neutral and its cation, with the neutral's Hartree–Fock orbitals and G0W0 levels, in PySCF (23 atoms): 321 s on 8 vCPUs (AMD EPYC)."]}